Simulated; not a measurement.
{"formula": "Sc2Pd2Ag", "space_group": "C2/c", "property": "Bader charges", "method": {"name": "r²SCAN, with Bader's analysis of the density", "program": "our DFT code", "known_error": "In our tests on over 100 crystals, our DFT code's and VASP's mean charges of an element differed by 0.01 e in the median, and by about 0.3 e at most, in perchlorates, where our DFT code's match a calculation with all the electrons."}, "notes": ["A Bader charge is not an oxidation state: in a salt it's usually smaller, and in an alloy it also counts how the atoms share the space.", "Our own script averages the atoms' charges, and gives any maximum of the density on a bond between two like atoms of a non-metal or metalloid to those atoms.", "Electrons between the atoms, as in an electride, count as an atom's unless the density has a maximum there."], "values": {"mean_charges_e": {"Sc": 1.59, "Pd": -1.19, "Ag": -0.8}, "mean_basin_volumes_Å3": {"Sc": 11.4, "Pd": 22.9, "Ag": 22.0}}, "structure": {"cell": {"a": 9.784, "b": 5.214, "c": 7.629, "beta": 111.29}, "sites": [["Sc", "8f", 0.1586, 0.1578, 0.1494], ["Pd", "8f", 0.1246, 0.3588, 0.4866], ["Ag", "4e", 0, 0.7656, 0.25]], "relaxed_in": "r²SCAN", "starting_structure": "a calculated one from the Alexandria database"}, "ground_state": {"method": "r²SCAN", "program": "our DFT code", "energy_above_hull_meV_per_atom": 90, "magnetic_order": "none"}, "run_times": {"this_property": ["Our DFT code, r²SCAN single point with Bader charges (10 atoms, 480 k-points): 11 s on 16 vCPUs (AMD EPYC)."]}}